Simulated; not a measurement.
{"material": "amorphous SiO₂/largely crystalline HfO₂ with an oxide layer of Tc", "family": "dipole layers between amorphous silica and largely crystalline hafnia", "design": {"dopant": "Tc", "codopant": null, "share": 50}, "added_cations_1e14_per_cm2": {"Tc": 7.26}, "method": "Learned potentials made this structure. NEP89 quenched the two films, and PET-MAD relaxed them, and then, with every mass set to 25 u, melted the middle of the stack at 5000 K, held it at 3200 K for 4.5 ps, cooled it to 1400 K in 9 ps and then to 100 K, and relaxed it. r²SCAN at 500 eV (PAW, Γ point, dipole correction) then relaxed it for up to 12 steps, towards 0.12 eV/Å. Atoms tagged 0 stayed where the potentials put them, and those tagged 2 moved as one body. The undoped stacks' and crystalline oxides' values were calculated beforehand in the DFT code, with the same PAW files. A threshold shift is the vacuum step of a blank, which is the same stack with a layer of HfO₂, less this stack's. In trials with Tc alone, no chain of bonds joined the silica to the hafnia in 8 of 11 cells. The shift of such a cell is that of two separate faces with the oxide between them, and not of a bonded gate stack.", "check_against_measurements": "This method missed its check: for six elements, differences between mean shifts were 0.32 V off, where 0.25 was allowed and predicting no change gives 0.44. That supports a large change's direction, and not its size. The other quantities are unchecked. No measured shift was compared for Tc.", "limits": "There is no silicon channel, gate metal or fixed charge, and the layer was put at the interface by hand. The potentials have no explicit long-range electrostatics. PET-MAD's energies favour large dipoles more than r²SCAN's do, so it probably exaggerates differences between layers. The slab's free faces can set its gap. The melt's height is fixed by an assumed volume for each oxide, which the added thickness mostly repeats.", "note": "This is one small glass. Its step scatters from glass to glass by 0.6 to 1.2 V, depending on the layer, so only the mean of many is a prediction. A state's shares are as the DFT code divides it among the atoms, and another division would give other shares.", "zero_of_the_shifts": "The blank only adds HfO₂ to HfO₂, which should shift nothing, yet its vacuum step lies 0.26 ± 0.05 V from that of the stack with no layer, for an unknown cause. So the zero of these shifts is unsure by about that much, and those from the blank were mostly more negative than the measured ones.", "left_out_of_the_mean_because": "the gap was under 0.2 eV", "r2SCAN": {"vacuum_step_hafnia_less_silica_eV": -1.361, "slab_gap_eV": 0.026, "highest_filled_state_shares": {"Si": 0.04, "O": 0.96, "Hf": 0.0, "Tc": 0.0}, "lowest_empty_state_shares": {"Si": 0.0, "O": 0.43, "Hf": 0.03, "Tc": 0.54}, "threshold_shift_V": -0.167, "largest_force_left_eV_per_angstrom": 0.257, "dopants": {"Tc": {"effective_coordination_number": 3.92, "oxygen_bond_angstrom": 1.724, "share_of_its_oxygens_on_Si": 0.09, "share_of_its_oxygens_on_Hf": 0.41}}, "Si_O_Si_bridges": 46, "oxygens_on_one_Si": 4, "O_O_bonds": 0}, "structure_from_the_learned_potentials": {"cell_angstrom": [10.5, 10.5, 32.0], "elements": "Si O O O O O O O O O Si O Si O O Si Si Si O O O O Si O O O O O Si O O Si O O O Si Si O O O O O O O O Si O Si O O Si Si Si O Si Si Si Si O O Si O O Si O O O Si O O Si O O O Hf Hf Hf O O Hf Hf O O O O Hf O O O Hf O O Hf O O O Hf O O Hf Hf Hf O Hf O O O O Hf O Hf O O O Hf Hf O O O O Hf O Hf O Hf O O O O Hf O O O O O O O Hf O O O O Hf Hf O O O O O O O Tc O O O O O O Tc Tc O O Tc O O Tc O O Tc O O O Tc Tc O O O O O O", "tags": "101111111000101100001001001001001111110001001000101111111000110011000111211211111111222211121212121221211221222221112122212122121222112111211222111111111111111111111111111111111111", "positions_angstrom": [[6.714, 4.372, 11.39], [1.604, 3.578, 8.411], [8.926, 1.458, 9.697], [9.944, 4.96, 8.838], [7.594, 5.644, 11.828], [8.018, 9.586, 9.47], [7.137, 0.478, 11.467], [5.98, 4.636, 9.96], [5.449, 9.297, 10.344], [5.848, 6.997, 8.774], [1.526, 3.075, 6.878], [8.261, 9.441, 5.147], [8.282, 1.612, 11.195], [1.726, 1.472, 6.812], [9.795, 7.069, 11.757], [0.519, 8.064, 11.449], [8.939, 3.014, 5.793], [4.393, 4.19, 6.82], [9.164, 0.213, 7.27], [5.529, 4.785, 5.761], [3.555, 0.532, 10.198], [5.599, 0.946, 5.975], [9.341, 0.075, 5.652], [0.282, 9.434, 12.3], [7.541, 5.536, 7.331], [2.897, 3.779, 6.214], [6.898, 2.374, 23.252], [0.413, 10.182, 5.39], [8.28, 0.438, 8.59], [3.064, 5.074, 12.668], [4.138, 5.215, 8.053], [7.196, 8.347, 5.779], [1.54, 6.602, 8.32], [7.46, 8.278, 11.641], [1.394, 1.217, 11.511], [0.303, 0.53, 12.486], [1.64, 8.193, 8.714], [5.577, 4.157, 12.52], [1.435, 9.415, 7.63], [3.192, 10.084, 5.742], [8.231, 4.339, 5.09], [9.432, 1.323, 12.32], [5.116, 2.912, 7.516], [6.744, 0.899, 8.305], [8.306, 6.846, 9.583], [7.1, 5.345, 5.771], [7.702, 2.66, 6.816], [7.386, 6.855, 8.275], [3.094, 8.5, 9.399], [7.171, 6.848, 5.091], [1.004, 5.084, 8.961], [4.962, 5.758, 9.337], [3.004, 1.142, 11.553], [7.652, 3.068, 11.362], [4.163, 9.702, 9.477], [8.289, 6.946, 11.192], [6.994, 9.53, 10.734], [1.708, 10.411, 6.374], [7.702, 8.119, 7.308], [9.097, 1.572, 5.001], [4.054, 3.816, 12.862], [3.617, 2.56, 11.946], [4.488, 10.1, 7.971], [6.295, 1.896, 7.114], [0.547, 8.475, 9.887], [2.291, 8.792, 14.815], [5.653, 8.899, 5.797], [4.717, 10.113, 6.362], [10.487, 3.394, 6.304], [1.614, 5.107, 10.482], [2.633, 5.959, 11.374], [1.917, 7.336, 11.878], [4.681, 5.941, 26.999], [0.814, 6.348, 23.239], [5.173, 5.813, 21.205], [6.12, 9.444, 25.472], [2.911, 0.872, 22.917], [9.981, 1.929, 16.867], [4.252, 4.261, 19.916], [7.668, 0.572, 22.866], [2.423, 7.824, 22.848], [3.342, 0.709, 15.643], [6.996, 5.139, 20.944], [6.303, 6.014, 23.359], [2.239, 5.943, 26.948], [0.869, 2.443, 25.467], [9.932, 9.443, 26.998], [5.005, 0.694, 25.181], [0.024, 5.468, 17.776], [3.161, 3.968, 23.003], [1.483, 0.456, 21.215], [10.254, 7.693, 25.184], [5.19, 9.601, 21.188], [5.006, 7.692, 25.185], [3.692, 9.367, 22.664], [10.255, 4.194, 25.183], [0.503, 2.352, 21.52], [2.239, 2.443, 26.94], [8.875, 7.738, 18.23], [8.785, 4.191, 26.576], [6.122, 2.443, 25.477], [7.286, 4.287, 22.71], [9.932, 5.942, 26.998], [7.525, 7.766, 22.826], [2.822, 2.608, 21.452], [5.005, 4.192, 25.184], [2.281, 0.69, 24.985], [8.071, 0.035, 17.842], [0.87, 5.944, 25.472], [2.239, 9.446, 26.945], [3.533, 4.19, 26.573], [7.49, 2.445, 26.954], [7.533, 4.188, 24.992], [10.118, 9.895, 19.79], [10.271, 9.561, 21.908], [8.232, 9.337, 19.516], [7.533, 0.698, 24.992], [5.066, 4.015, 22.252], [7.532, 7.692, 24.991], [4.68, 9.442, 26.996], [3.533, 0.691, 26.57], [1.207, 2.227, 23.368], [6.119, 5.941, 25.474], [0.941, 0.734, 14.03], [3.534, 7.691, 26.574], [7.49, 9.446, 26.945], [6.315, 9.511, 23.273], [2.283, 4.194, 24.986], [9.362, 3.757, 22.008], [8.784, 7.692, 26.575], [9.933, 2.441, 26.996], [10.254, 0.692, 25.18], [9.489, 1.022, 21.996], [6.146, 8.921, 19.038], [4.68, 2.44, 26.999], [1.136, 9.433, 23.412], [0.45, 2.677, 19.427], [1.77, 9.543, 19.616], [7.49, 5.944, 26.947], [4.006, 1.731, 19.022], [8.781, 5.96, 22.977], [2.282, 7.692, 24.99], [0.87, 9.443, 25.471], [8.785, 0.692, 26.575], [3.912, 8.373, 17.164], [5.666, 5.56, 15.032], [1.228, 8.001, 18.295], [1.936, 3.034, 17.029], [6.312, 9.402, 15.958], [3.999, 6.227, 10.54], [4.359, 6.736, 19.43], [7.638, 10.455, 16.094], [4.645, 1.02, 21.635], [1.572, 0.452, 18.032], [8.942, 9.832, 15.215], [10.178, 6.094, 20.51], [3.357, 0.085, 12.813], [8.845, 9.379, 23.328], [4.586, 2.583, 20.35], [0.848, 2.044, 17.827], [7.208, 1.456, 15.463], [10.415, 7.406, 15.904], [5.071, 7.752, 18.204], [3.949, 3.402, 14.447], [1.247, 4.335, 21.893], [2.531, 10.392, 14.443], [3.841, 2.351, 23.832], [1.356, 8.252, 21.161], [10.384, 7.125, 17.551], [3.476, 5.364, 16.632], [5.932, 7.721, 21.466], [8.735, 8.199, 21.173], [10.27, 5.431, 22.015], [4.65, 4.478, 15.804], [5.52, 3.552, 16.903], [7.135, 10.398, 20.926], [6.113, 6.764, 17.349], [6.264, 2.493, 20.251], [3.695, 9.382, 19.856], [3.48, 6.118, 22.475]]}, "structure_after_r2SCAN": {"cell_angstrom": [10.5, 10.5, 32.0], "elements": "Si O O O O O O O O O Si O Si O O Si Si Si O O O O Si O O O O O Si O O Si O O O Si Si O O O O O O O O Si O Si O O Si Si Si O Si Si Si Si O O Si O O Si O O O Si O O Si O O O Hf Hf Hf O O Hf Hf O O O O Hf O O O Hf O O Hf O O O Hf O O Hf Hf Hf O Hf O O O O Hf O Hf O O O Hf Hf O O O O Hf O Hf O Hf O O O O Hf O O O O O O O Hf O O O O Hf Hf O O O O O O O Tc O O O O O O Tc Tc O O Tc O O Tc O O Tc O O O Tc Tc O O O O O O", "tags": "101111111000101100001001001001001111110001001000101111111000110011000111211211111111222211121212121221211221222221112122212122121222112111211222111111111111111111111111111111111111", "positions_angstrom": [[6.726, 4.381, 11.387], [1.604, 3.578, 8.411], [8.923, 1.461, 9.692], [9.949, 4.945, 8.85], [7.621, 5.644, 11.82], [8.034, 9.584, 9.467], [7.135, 0.474, 11.453], [5.994, 4.634, 9.955], [5.468, 9.27, 10.331], [5.848, 6.997, 8.774], [1.526, 3.075, 6.878], [8.261, 9.441, 5.147], [8.274, 1.611, 11.185], [1.726, 1.472, 6.812], [9.817, 7.072, 11.746], [0.547, 8.06, 11.452], [8.939, 3.014, 5.793], [4.393, 4.19, 6.82], [9.164, 0.213, 7.27], [5.529, 4.785, 5.761], [3.555, 0.468, 10.245], [5.599, 0.946, 5.975], [9.341, 0.075, 5.652], [0.324, 9.434, 12.308], [7.541, 5.536, 7.331], [2.897, 3.779, 6.214], [6.541, 2.57, 23.295], [0.413, 10.182, 5.39], [8.28, 0.438, 8.59], [3.068, 5.063, 12.676], [4.138, 5.215, 8.053], [7.196, 8.347, 5.779], [1.518, 6.599, 8.316], [7.485, 8.278, 11.638], [1.415, 1.226, 11.541], [0.297, 0.529, 12.474], [1.644, 8.19, 8.704], [5.592, 4.202, 12.523], [1.435, 9.415, 7.63], [3.192, 10.084, 5.742], [8.231, 4.339, 5.09], [9.43, 1.313, 12.305], [5.116, 2.912, 7.516], [6.744, 0.899, 8.305], [8.317, 6.845, 9.575], [7.1, 5.345, 5.771], [7.702, 2.66, 6.816], [7.386, 6.855, 8.275], [3.111, 8.464, 9.374], [7.171, 6.848, 5.091], [1.01, 5.082, 8.963], [4.969, 5.751, 9.335], [3.025, 1.166, 11.562], [7.646, 3.063, 11.37], [4.175, 9.668, 9.472], [8.31, 6.947, 11.185], [7.008, 9.521, 10.726], [1.708, 10.411, 6.374], [7.702, 8.119, 7.308], [9.097, 1.572, 5.001], [4.076, 3.816, 12.844], [3.649, 2.601, 11.86], [4.488, 10.1, 7.971], [6.295, 1.896, 7.114], [0.575, 8.488, 9.896], [2.305, 8.814, 14.766], [5.653, 8.899, 5.797], [4.717, 10.113, 6.362], [10.487, 3.394, 6.304], [1.623, 5.116, 10.48], [2.648, 5.95, 11.38], [1.94, 7.333, 11.881], [4.323, 6.134, 27.042], [0.455, 6.542, 23.289], [4.808, 5.996, 21.164], [5.761, 9.638, 25.516], [2.551, 1.063, 22.982], [9.854, 2.306, 16.809], [3.844, 4.419, 19.959], [7.309, 0.771, 22.912], [2.08, 8.019, 22.893], [3.164, 0.71, 15.783], [6.63, 5.33, 20.974], [5.941, 6.214, 23.397], [1.881, 6.136, 26.991], [0.511, 2.637, 25.51], [9.573, 9.636, 27.042], [4.647, 0.887, 25.224], [-0.35, 5.731, 17.772], [2.812, 4.163, 23.048], [1.134, 0.653, 21.274], [9.896, 7.887, 25.228], [4.824, 9.793, 21.271], [4.648, 7.885, 25.229], [3.337, 9.556, 22.747], [9.897, 4.387, 25.226], [0.134, 2.524, 21.573], [1.881, 2.637, 26.984], [8.529, 8.015, 18.223], [8.427, 4.385, 26.619], [5.764, 2.636, 25.52], [6.895, 4.48, 22.744], [9.573, 6.136, 27.042], [7.141, 7.963, 22.857], [2.462, 2.796, 21.524], [4.647, 4.385, 25.228], [1.922, 0.884, 25.028], [7.77, 0.371, 17.928], [0.512, 6.137, 25.516], [1.881, 9.64, 26.989], [3.175, 4.384, 26.616], [7.132, 2.639, 26.998], [7.175, 4.382, 25.035], [9.777, 10.088, 19.853], [9.908, 9.738, 21.961], [7.886, 9.579, 19.563], [7.174, 0.892, 25.035], [4.71, 4.218, 22.279], [7.174, 7.886, 25.034], [4.322, 9.635, 27.04], [3.175, 0.884, 26.614], [0.836, 2.421, 23.41], [5.761, 6.135, 25.518], [0.914, 0.737, 14.043], [3.176, 7.885, 26.617], [7.132, 9.64, 26.989], [5.95, 9.702, 23.31], [1.925, 4.388, 25.03], [8.989, 3.945, 22.059], [8.426, 7.886, 26.618], [9.575, 2.635, 27.039], [9.896, 0.886, 25.224], [9.128, 1.208, 22.046], [5.846, 9.125, 18.984], [4.322, 2.634, 27.042], [0.779, 9.619, 23.457], [0.1, 2.889, 19.475], [1.435, 9.74, 19.678], [7.132, 6.137, 26.991], [3.576, 1.817, 19.155], [8.419, 6.167, 23.022], [1.924, 7.886, 25.034], [0.512, 9.636, 25.514], [8.427, 0.886, 26.618], [3.563, 8.685, 17.237], [6.186, 4.876, 15.465], [0.877, 8.228, 18.309], [1.836, 3.276, 17.255], [5.972, 10.004, 15.927], [4.01, 6.213, 10.543], [4.289, 6.817, 19.24], [7.378, 10.924, 16.173], [4.288, 1.217, 21.716], [1.226, 0.668, 18.086], [8.652, 10.242, 15.294], [9.818, 6.3, 20.596], [3.396, 0.214, 12.921], [8.477, 9.568, 23.374], [4.209, 2.742, 20.403], [0.627, 2.311, 17.893], [7.099, 1.991, 15.614], [10.069, 7.685, 15.904], [4.842, 7.981, 18.06], [3.992, 3.328, 14.407], [0.881, 4.53, 21.923], [2.492, 10.437, 14.477], [3.472, 2.556, 23.893], [1.0, 8.446, 21.214], [10.027, 7.386, 17.546], [3.702, 5.429, 16.402], [5.56, 7.909, 21.472], [8.347, 8.402, 21.207], [9.902, 5.607, 22.091], [4.724, 4.185, 15.906], [4.966, 3.115, 17.18], [6.764, 10.597, 20.974], [5.848, 7.216, 16.974], [5.886, 2.672, 20.281], [3.344, 9.505, 19.959], [3.114, 6.318, 22.458]]}, "run_times": ["melt and quench of 2 cells with the learned potential PET-MAD, 64 runs (180 atoms): 2,883 to 8,793 s each on 4 vCPUs (AMD EPYC, Intel Xeon).", "r²SCAN relaxation, 114 runs (180 atoms): 167 to 1,161 s each on 16 vCPUs (AMD EPYC, Intel Xeon).", "HSE06 single point, 4 runs (180 atoms): 916 to 1,909 s each on 16 vCPUs (AMD EPYC, Intel Xeon).", "r²SCAN relaxation (180 atoms): 895 s on 16 vCPUs (AMD EPYC)."]}